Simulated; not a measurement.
{"formula": "Co3RuGa4", "space_group": "Pmmm", "property": "orbital make-up of the electronic states", "method": {"name": "r²SCAN, with Löwdin's projections of the states", "program": "our DFT code", "known_error": "In our tests on 61 crystals, our DFT code and VASP agreed within 0.05 eV on a centre and 1 point on a share nine times in ten, but another choice of orbitals often changes a share by 10 to 60% of itself, and typically moves a centre by 0.1 eV, or by 0.3 for an early metal's d and 0.7 for a metal's p."}, "notes": ["Our DFT code projects the states on free atoms' orbitals, made orthogonal by Löwdin's method, and our own script averages over energy, so counts and shares are approximate.", "A shell's centre is the mean energy of the middle 80% of its filled states, over all its element's atoms, and its marks are the means around their 10% and 90% points. Its count includes its share of the bonds, so a formally empty shell has one too.", "Energies are from the Fermi level, and states are counted down to −12 eV, or −17 for Ga 4s and Ga 4p. A shell may have gaps between its marks, so its centre is a mean and needn't be a level. Weight in a distant band can pull a mark far out, and the centre too.", "Densities of states are of both spins, and are converged to about 5%, except beside narrow peaks and in dips. Those at the Fermi level are averaged over about 0.1 eV, so beside a steep edge they take in its tail.", "The rest of the states lies in shells that aren't named, such as most elements' outer s, or in no orbital, as between the atoms. Most metals' empty p shells aren't projected on, so their neighbours' counts and shares take in part of that weight.", "The remaining notes are on the crystal's structure and ground state.", "r²SCAN puts the magnetic metals Cr, Fe and Co too low in energy beside many of their compounds, so one that has been made can seem unstable, most of all where that element is among its competing phases.", "r²SCAN can give a metal moments that are too large, or that the real one lacks, and can choose the wrong order."], "values": {"filled_shells": {"Co 3d": {"electrons_per_atom": 8.0, "centre_eV": -1.76, "lower_mark_eV": -3.8, "upper_mark_eV": -0.7}, "Ru 4d": {"electrons_per_atom": 7.6, "centre_eV": -2.49, "lower_mark_eV": -5.5, "upper_mark_eV": -0.7}, "Ga 4s": {"electrons_per_atom": 1.0, "centre_eV": -7.73, "lower_mark_eV": -10.6, "upper_mark_eV": -4.5}, "Ga 4p": {"electrons_per_atom": 2.3, "centre_eV": -4.49, "lower_mark_eV": -8.9, "upper_mark_eV": -1.5}}, "states_at_the_fermi_level_per_eV_per_atom": 0.25, "mean_states_per_eV_per_atom_in_ranges_from_the_fermi_level": {"−1.5 to 0 eV": 1.27, "−0.3 to 0 eV": 0.3, "0 to 0.3 eV": 0.21, "0 to 1.5 eV": 0.43}, "shares_at_the_fermi_level_percent": {"Co 3d": 58, "Ga 4p": 17, "Ru 4d": 17, "Ga 4s": 1, "the rest": 7}, "states_at_the_fermi_level_per_eV_per_atom_of_its_element": {"Co 3d": 0.39, "Ru 4d": 0.34, "Ga 4s": 0.007, "Ga 4p": 0.087}}, "structure": {"cell": {"a": 2.985, "b": 4.046, "c": 8.093}, "sites": [["Co", "1a", 0, 0, 0], ["Co", "2r", 0, 0.5, 0.2406], ["Ru", "1c", 0, 0, 0.5], ["Ga", "1f", 0.5, 0.5, 0], ["Ga", "1h", 0.5, 0.5, 0.5], ["Ga", "2s", 0.5, 0, 0.2437]], "relaxed_in": "r²SCAN", "starting_structure": "a calculated one from the Alexandria database"}, "ground_state": {"method": "r²SCAN", "program": "our DFT code", "energy_above_hull_meV_per_atom": 28, "magnetic_order": "antiferromagnetic"}, "notes_on_the_results": {"notes": ["Within 1.5 eV of the Fermi level the density of states, per eV and atom and averaged over about 0.1 eV, is highest (1.98) at −1.25 eV. It stays above half of that from −2.18 to −0.48 eV, which reaches beyond those 1.5 eV. Within 1.5 eV of the Fermi level it is lowest (0.20) at +0.30 eV."]}, "run_times": {"this_property": ["Our DFT code, r²SCAN single point with density of states (16 atoms, 324 k-points, 1,408-point k-mesh for the density of states, spin-polarised): 1.8 min on 16 vCPUs (AMD EPYC)."]}}